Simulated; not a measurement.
{"formula": "V4W3Mo4", "space_group": "I4/mmm", "property": "orbital make-up of the electronic states", "method": {"name": "r²SCAN, with Löwdin's projections of the states", "program": "our DFT code", "known_error": "In our tests on 61 crystals, our DFT code and VASP agreed within 0.05 eV on a centre and 1 point on a share nine times in ten, but another choice of orbitals often changes a share by 10 to 60% of itself, and typically moves a centre by 0.1 eV, or by 0.3 for an early metal's d and 0.7 for a metal's p."}, "notes": ["Our DFT code projects the states on free atoms' orbitals, made orthogonal by Löwdin's method, and our own script averages over energy, so counts and shares are approximate.", "A shell's centre is the mean energy of the middle 80% of its filled states, over all its element's atoms, and its marks are the means around their 10% and 90% points. Its count includes its share of the bonds, so a formally empty shell has one too.", "Energies are from the Fermi level, and states are counted down to −17 eV. A shell may have gaps between its marks, so its centre is a mean and needn't be a level. Weight in a distant band can pull a mark far out, and the centre too.", "Densities of states are of both spins, and are converged to about 5%, except beside narrow peaks and in dips. Those at the Fermi level are averaged over about 0.1 eV, so beside a steep edge they take in its tail.", "The rest of the states lies in shells that aren't named, such as most elements' outer s, or in no orbital, as between the atoms. Most metals' empty p shells aren't projected on, so their neighbours' counts and shares take in part of that weight.", "These states are calculated without spin–orbit coupling, which would split W 5d."], "structure": {"cell": {"a": 3.097, "c": 33.943}, "sites": [["V", "4e", 0, 0, 0.0914], ["V", "4e", 0, 0, 0.2721], ["W", "2a", 0, 0, 0], ["W", "4e", 0, 0, 0.3629], ["Mo", "4e", 0, 0, 0.1835], ["Mo", "4e", 0, 0, 0.453]], "relaxed_in": "r²SCAN", "starting_structure": "a calculated one from the Alexandria database"}, "values": {"filled_shells": {"V 3d": {"electrons_per_atom": 3.9, "centre_eV": -1.58, "lower_mark_eV": -3.6, "upper_mark_eV": -0.4}, "W 5d": {"electrons_per_atom": 4.9, "centre_eV": -2.61, "lower_mark_eV": -4.5, "upper_mark_eV": -0.8}, "Mo 4d": {"electrons_per_atom": 5.3, "centre_eV": -2.45, "lower_mark_eV": -4.4, "upper_mark_eV": -0.8}}, "states_at_the_fermi_level_per_eV_per_atom": 0.56, "mean_states_per_eV_per_atom_in_ranges_from_the_fermi_level": {"−1.5 to 0 eV": 1.22, "−0.3 to 0 eV": 0.74, "0 to 0.3 eV": 0.43, "0 to 1.5 eV": 0.61}, "shares_at_the_fermi_level_percent": {"V 3d": 41, "Mo 4d": 27, "W 5d": 13, "the rest": 19}, "states_at_the_fermi_level_per_eV_per_atom_of_its_element": {"V 3d": 0.63, "W 5d": 0.27, "Mo 4d": 0.41}}, "ground_state": {"method": "r²SCAN", "program": "our DFT code", "energy_above_hull_meV_per_atom": 18, "magnetic_order": "none"}, "notes_on_the_results": {"notes": ["Within 1.5 eV of the Fermi level the density of states, per eV and atom and averaged over about 0.1 eV, is highest (1.81) at −1.05 eV. It stays above half of that from −2.88 to −0.33 eV, which reaches beyond those 1.5 eV. Within 1.5 eV of the Fermi level it is lowest (0.39) at +0.20 eV."]}, "run_times": {"this_property": ["Our DFT code, r²SCAN single point with density of states (11 atoms, 12×12×12 k-mesh, 21×21×21 k-mesh for the density of states): 82 s on 16 vCPUs (Intel Xeon)."]}}